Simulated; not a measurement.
{"property": "binding of a point defect to a dislocation", "host": "Si", "host_structure": "diamond-cubic", "dislocation": "perfect screw dislocation", "burgers_vector": "1/2⟨110⟩, 3.85 Å long", "line": "⟨110⟩", "form": "glide set, reconstructed with a double period, which in r²SCAN lies 0.08 eV/Å above the lowest form found", "defect": "interstitial Ag", "series": ["Interstitials at the perfect screw dislocation (glide set) in Si, by defect", "Interstitial Ag at the dislocations of Si, by dislocation", "Interstitial Ag at the perfect screw dislocation (glide set) in diamond-cubic elements, by host"], "definition": "The defect's energy in the perfect crystal less that at its best place found at the core, each over the same cell without it, so that a positive value means attraction. The defect is defined by the atoms added and removed, and may take any shape. The main value has the Fermi level at the middle of each method's own gap, and on each side the charge that HSE06 makes stable there, among those found. The cores' own bands keep their filling.", "cell": "A periodic cell of 576 atoms, 15.4 Å long along the line, has two straight dislocations of opposite sign. Each lies 19 Å from the nearest other, and the cell was strained to cancel its mean stress, except along the line. They were begun undissociated, and the cell is too small for widely split partials. One dislocation takes the defect.", "method": "Plane-wave PAW DFT in our DFT code, at 0 K, with no vibrations or spin–orbit coupling. Every run has a cutoff of 330 eV (the middle of its fade, and below the program's default for many elements) and Gaussian smearing of 0.01 eV. r²SCAN relaxed the structures, at its own lattice. The values in HSE06 and a dielectric-dependent r²SCAN hybrid (8.5% exact exchange, which is 1/ε∞ in r²SCAN) are single points on those. Each supercell's energy follows our DFT code's search for lower electronic states, magnetic ones included. The reference is a perfect supercell of 576 atoms with the same length along the line. Forces are under 0.02 eV/Å, at the k-point (¼, ¼, ¼). Charged cells have Kumagai and Oba's correction, with r²SCAN's static permittivity (a mean of 11.7), and the two cells are aligned by the potential at the atoms farthest from the cores. A charge counts only where our own test finds its carriers bound to the defect, and not spread through the cell or along a core. A carrier that only a hybrid's own relaxation would trap is missed.", "search": "At the core the learned potential PET-MAD made 96 relaxations, from unlike hollows and other places and from random leaps. At each charge of the main search another learned potential relaxed 76 starts. In 136 more in all, the interstitial had changed places with a near atom. DFT relaxed 22 structures: the lowest of those, and at other charges its own lowest. The perfect crystal was searched likewise, with 3 in DFT.", "known_errors": "This kind of calculation missed its small check against measurements. In Si, r²SCAN binds neutral O 44% and neutral B 90% more strongly than measured, and neutral Au 53% more weakly, though measurements average over sites. A weaker check of sites, mostly against images of nitride alloys, passed with 9 of 10: in eight cases in GaN, AlN and diamond (four from one experiment) r²SCAN puts the solute on the observed side of the core, as its size alone would, and in GaN it picks the dislocation that gathers more Al, but not the one that gathers more Mg. Binding energies in other hosts, and the charge levels, are unchecked. In 15 repeats, a cell with 1.8 times the atoms changed r²SCAN's binding by 0.025 eV (3%) on average, and by up to 0.08 eV (20%) for a charged dopant in GaAs. In 5, a longer line changed it by 0.016 eV (1%) on average. In 29 random cases, two searches from different seeds, one twice as wide and neither with exchanges of atoms, gave main values within 0.05 eV in 25. For a vacancy and an interstitial in SiC they differed by 0.6 and 0.7 eV (19 and 66%). In 6 cases the energy at some charge differed by over 0.1 eV, so the other charges and the levels are less sure. On 67 bindings in 14 semiconductors, r²SCAN in VASP differed by 0.024 eV (2%) on average, and at most by 0.18 eV (43%), for Cu in InP. That leaves out five in which VASP ended in another spin state, and those in which it gave no value. In 58 tests of r²SCAN, PBEsol and RPBE on small cells, these settings gave forces within 0.5% of those at 600 eV with the default cores.", "doubts": ["Some of these results are doubtful; see the notes after them."], "charge": {"at_the_core": 1, "in_the_perfect_crystal": 1}, "binding_energy_eV": {"r²SCAN": 1.49, "HSE06": 1.44, "dielectric-dependent r²SCAN hybrid": 1.48}, "agreement": "All find attraction. They span 0.05 eV, or 3% of their mean size.", "by_charge": {"+1": {"r²SCAN at the core": "6 Si at 2.49–2.85 Å, 0.0 μB", "r²SCAN in the perfect crystal": "10 Si at 2.50–2.79 Å, 0.0 μB", "binding_eV": {"r²SCAN": 1.49, "HSE06": 1.44}}, "0": {"r²SCAN at the core": "7 Si at 2.45–3.03 Å, 1.0 μB, but not stable while the clean core is neutral, so the core itself may hold these carriers", "r²SCAN in the perfect crystal": "leaves electrons in a band"}, "−1": {"r²SCAN at the core": "4 Si at 2.40–2.71 Å, 0.0 μB, but not stable while the clean core is neutral, so the core itself may hold these carriers", "r²SCAN in the perfect crystal": "not calculated"}, "−2": {"r²SCAN at the core": "leaves electrons in a band", "r²SCAN in the perfect crystal": "not calculated"}, "−3": {"r²SCAN at the core": "leaves electrons in a band", "r²SCAN in the perfect crystal": "not calculated"}}, "charge_levels": {"about": "Transitions between the charges that count, in eV above the perfect crystal's valence edge, so with no shallow, hydrogen-like ones. HSE06 has only the charges that r²SCAN makes stable, or nearly so, in or near its gap, at the core or in the crystal. The core's are given only within the window in which the clean core stays neutral, as judged by the clean array's bands and by opening a bond to trap two carriers.", "r²SCAN": {"crystal's_gap": 0.77, "in_the_perfect_crystal": "none found", "window": [0.21, 0.57], "at_the_core": "none found", "binding_eV_with_the_Fermi_level_at_the_window's_ends": [1.49, 1.49]}, "HSE06": {"crystal's_gap": 1.15, "in_the_perfect_crystal": "none found", "window": [0.22, 0.95], "at_the_core": "none found", "binding_eV_with_the_Fermi_level_at_the_window's_ends": [1.44, 1.45]}}, "by_place": {"about": "r²SCAN's binding at each unlike place that it relaxed, with the charge +1 there and in the perfect crystal.", "columns": ["x from the core's middle (Å)", "y", "the clean site's volume (% over the crystal's)", "nearest atoms", "binding (eV)"], "rows": [[0.7, -0.4, 4.7, "6 Si at 2.49–2.85 Å", 1.49], [0.4, -0.8, 4.1, "8 Si at 2.49–3.07 Å", 1.44], [-0.9, -1.9, 2.9, "6 Si at 2.46–2.86 Å", 1.26], [-2.8, -2.0, 1.8, "8 Si at 2.56–3.06 Å", 1.24], [-4.0, -2.0, 1.0, "9 Si at 2.45–2.91 Å", 0.25], [2.7, 5.0, 1.2, "10 Si at 2.50–3.00 Å", 0.22]]}, "structures_in_r²SCAN": {"about": "Of the main states. Atoms are given in Å from the guest, with z along the line, and at the core y normal to {111}. The crystal's nearest neighbours are 2.36 Å apart. An interstitial's clean site is the six nearest atoms of the clean cell. A Löwdin charge depends on its basis, and suits only a comparison of the two places.", "clean_core": {"period_ang": 7.7, "in_7.70_ang_of_line": {"rings_of_3_4_5_or_7_atoms": {"5": 4, "7": 8}, "atoms_without_their_four_usual_neighbours": {}}, "shortest_and_longest_bonds_ang": {"Si–Si": [2.29, 2.52]}, "least_and_greatest_bond_angle_deg": [92, 126]}, "at_the_core": {"ang_from_the_core's_middle": 0.8, "clean_site's_Voronoi_volume_percent_over_the_crystal's": 4.7, "electron's_potential_energy_at_the_clean_site_over_the_far_atoms'_eV": -0.14, "nearest_atoms": "6 Si at 2.49–2.85 Å", "host_atoms_that_moved_over_0.3_bonds": 0, "Lowdin_charge_e": 0.72, "moment_added_to_the_cell_muB": 0.0, "charge_correction_eV": 0.06, "atoms": ["Ag 0.00 0.00 0.00", "Si -1.53 1.02 -1.69", "Si -1.51 1.05 1.68", "Si 0.14 -0.10 2.82", "Si 2.10 0.78 -1.72", "Si 0.11 -0.15 -2.83", "Si -0.03 -2.29 1.70", "Si 3.19 -0.01 0.26", "Si 1.09 -3.05 -0.28", "Si 2.24 0.82 2.35", "Si -0.01 -2.44 -2.36", "Si 2.04 3.10 -1.05", "Si -2.22 -3.04 1.03", "Si -1.35 3.35 1.54", "Si -3.62 0.07 -1.56", "Si 3.32 -2.35 -0.02", "Si 0.90 3.93 1.01", "Si -3.39 -2.25 -1.02", "Si -1.33 3.28 -2.25", "Si -3.56 0.07 2.23"]}, "in_the_perfect_crystal": {"nearest_atoms": "10 Si at 2.50–2.79 Å", "host_atoms_that_moved_over_0.3_bonds": 0, "Lowdin_charge_e": 0.88, "moment_added_to_the_cell_muB": 0.0, "charge_correction_eV": 0.06, "atoms": ["Ag 0.00 0.00 0.00", "Si 1.18 -0.84 -2.03", "Si 0.00 2.50 0.00", "Si -2.35 -0.83 0.00", "Si 1.18 -0.83 2.04", "Si 1.14 1.60 -1.96", "Si -1.13 -1.61 -1.96", "Si -2.27 1.60 0.00", "Si 1.14 1.60 1.97", "Si -1.13 -1.61 1.97", "Si 2.27 -1.61 0.00"]}}, "notes_on_the_results": {"doubts": ["With the guest taken out again, the dislocation relaxed up to 0.46 eV below the clean cell in r²SCAN. In every method such a fall is taken off the binding of each state whose core has changed in that way, which the main one's hasn't. A state that is only about halfway there is unsure by the whole fall, and a level includes any difference between its two charges' falls."]}, "run_times": ["r²SCAN relaxation of the host alone in the dipole's cell, with a search for lower electronic states, in our DFT code (576 atoms): 301 s on 32 vCPUs (AMD EPYC).", "a search of a defect's sites and shapes, with the learned potential PET-MAD, 2 runs (576 atoms): 383 to 388 s each on 16 vCPUs (AMD EPYC).", "r²SCAN relaxation of the defect in the dipole's cell, with a search for lower electronic states, in our DFT code, 22 runs (577 atoms): 33 to 89 s each on one H100.", "relaxations with a learned potential, and not DFT, 14 runs (577 atoms): 6 to 13 s each on one shared H100.", "r²SCAN relaxation of the host after the guest has left, in the dipole's cell, with a search for lower electronic states, in our DFT code, 4 runs (576 atoms): 25 to 33 s each on one H100.", "HSE06 single point of the defect in the dipole's cell, with a search for lower electronic states, in our DFT code, 4 runs (577 atoms): 52 to 73 s each on one H100.", "HSE06 single point of the host alone in the dipole's cell, with a search for lower electronic states, in our DFT code (576 atoms): 44 s on one H200.", "HSE06 single point of the host after the guest has left, in the dipole's cell, with a search for lower electronic states, in our DFT code (576 atoms): 45 s on one H100.", "r²SCAN relaxation of carriers that the clean core traps, in the dipole's cell, with a search for lower electronic states, in our DFT code, 2 runs (576 atoms): 362 to 719 s each on 32 vCPUs (AMD EPYC).", "dielectric-dependent r²SCAN hybrid single point of the defect in the dipole's cell, with a search for lower electronic states, in our DFT code, 2 runs (577 atoms): 65 s each on one H100.", "dielectric-dependent r²SCAN hybrid single point of the host alone in the dipole's cell, with a search for lower electronic states, in our DFT code (576 atoms): 59 s on one H200.", "r²SCAN relaxation of the host alone in the perfect supercell, with a search for lower electronic states, in our DFT code (576 atoms): 321 s on 32 vCPUs (AMD EPYC).", "r²SCAN relaxation of the defect in the perfect supercell, with a search for lower electronic states, in our DFT code, 3 runs (577 atoms): 418 to 653 s each on 32 vCPUs (AMD EPYC).", "HSE06 single point of the defect in the perfect supercell, with a search for lower electronic states, in our DFT code (577 atoms): 51 s on one H200.", "HSE06 single point of the host alone in the perfect supercell, with a search for lower electronic states, in our DFT code (576 atoms): 47 s on one H100.", "dielectric-dependent r²SCAN hybrid single point of the defect in the perfect supercell, with a search for lower electronic states, in our DFT code (577 atoms): 65 s on one H200.", "dielectric-dependent r²SCAN hybrid single point of the host alone in the perfect supercell, with a search for lower electronic states, in our DFT code (576 atoms): 56 s on one H200."]}